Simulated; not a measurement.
{"series": "Sb on C's site in different crystals, at a charge of +1, as a scatterer of heat", "what_changes": "the host, in order of its own conductivity", "about": "These values are gathered from the members' own records, and the series may have further members that aren't given here. A pair of members is compared in the methods that have both. The methods disagree on it if two put it in opposite orders, each by more than any stated margin, and it's otherwise too close to tell if one is within that margin. Signs are counted likewise. A percentage is null where the mean size is within the margin. Agreement between methods doesn't show that they're right.", "quantities": [{"quantity": "the thermal resistivity that 1e20 defects per cm³ add at 300 K, in m K/kW", "methods_and_checks": ["Each value is from VASP's force constants in that method, our T-matrix for one defect, and phono3py's Boltzmann equation, with our own sum over the three lowest branches. HSE06 and PBEsol take part of their force constants from r²SCAN, so the three aren't independent. Scattering by free carriers is left out, and for dopants that give them the measured added resistivity is typically four times r²SCAN's. For other impurities r²SCAN's is typically off by a factor of 1.6, either way. Both missed our pass mark of 1.5. Defects nearly always lower the conductivity, so the tally of signs says little here."], "members": [{"member": "4H-SiC", "note": "It's at 2b (0.3333, 0.6667, 0.4381).", "r²SCAN": 4.96, "HSE06": 4.91, "PBEsol": 5.26}, {"member": "3C-SiC", "r²SCAN": 4.15, "HSE06": 4.12, "PBEsol": 4.44}, {"member": "diamond", "r²SCAN": 1.8, "HSE06": 1.66, "PBEsol": 1.76}], "agreement": {"all methods": {"on_each_member's_sign": {"agree": 3, "disagree": 0}, "on_each_pair's_order": {"agree": 3, "disagree": 0}}, "HSE06 against r²SCAN": {"on_each_member's_sign": {"agree": 3, "disagree": 0}, "on_each_pair's_order": {"agree": 3, "disagree": 0}, "mean_difference": -0.0733, "mean_absolute_difference_as_percent_of_the_mean_size": 2.0, "mean_absolute_difference_in_changes_between_members_as_percent_of_their_mean_size": 3.5}, "PBEsol against r²SCAN": {"on_each_member's_sign": {"agree": 3, "disagree": 0}, "on_each_pair's_order": {"agree": 3, "disagree": 0}, "mean_difference": 0.183, "mean_absolute_difference_as_percent_of_the_mean_size": 5.8, "mean_absolute_difference_in_changes_between_members_as_percent_of_their_mean_size": 10.8}}}, {"quantity": "the fall in the conductivity, as a mean over directions, at 300 K with 1e20 defects per cm³, in per cent", "methods_and_checks": ["Each value is from VASP's force constants in that method, our T-matrix for one defect, and phono3py's Boltzmann equation, with our own sum over the three lowest branches. HSE06 and PBEsol take part of their force constants from r²SCAN, so the three aren't independent. Scattering by free carriers is left out, and for dopants that give them the measured added resistivity is typically four times r²SCAN's. For other impurities r²SCAN's is typically off by a factor of 1.6, either way. Both missed our pass mark of 1.5. Defects nearly always lower the conductivity, so the tally of signs says little here."], "members": [{"member": "4H-SiC", "note": "It's at 2b (0.3333, 0.6667, 0.4381).", "r²SCAN": 67.1, "HSE06": 69.0, "PBEsol": 68.6}, {"member": "3C-SiC", "r²SCAN": 66.5, "HSE06": 68.1, "PBEsol": 67.3}, {"member": "diamond", "r²SCAN": 80.2, "HSE06": 80.7, "PBEsol": 79.6}], "agreement": {"margin": 1.0, "all methods": {"on_each_member's_sign": {"agree": 3, "disagree": 0}, "on_each_pair's_order": {"agree": 2, "disagree": 0, "too_close_to_tell": 1}}, "HSE06 against r²SCAN": {"on_each_member's_sign": {"agree": 3, "disagree": 0}, "on_each_pair's_order": {"agree": 2, "disagree": 0, "too_close_to_tell": 1}, "mean_difference": 1.33, "mean_absolute_difference_as_percent_of_the_mean_size": 1.9, "mean_absolute_difference_in_changes_between_members_as_percent_of_their_mean_size": 10.2}, "PBEsol against r²SCAN": {"on_each_member's_sign": {"agree": 3, "disagree": 0}, "on_each_pair's_order": {"agree": 2, "disagree": 0, "too_close_to_tell": 1}, "mean_difference": 0.567, "mean_absolute_difference_as_percent_of_the_mean_size": 1.4, "mean_absolute_difference_in_changes_between_members_as_percent_of_their_mean_size": 15.3}}}, {"quantity": "the guest's mean stiffness against being moved alone, as a change in per cent from that of the atom that it replaces", "methods_and_checks": ["Each value is from VASP's force constants in that method, our T-matrix for one defect, and phono3py's Boltzmann equation, with our own sum over the three lowest branches. HSE06 and PBEsol take part of their force constants from r²SCAN, so the three aren't independent. Scattering by free carriers is left out, and for dopants that give them the measured added resistivity is typically four times r²SCAN's. For other impurities r²SCAN's is typically off by a factor of 1.6, either way. Both missed our pass mark of 1.5."], "members": [{"member": "4H-SiC", "note": "It's at 2b (0.3333, 0.6667, 0.4381).", "r²SCAN": 14.0, "HSE06": 12.0, "PBEsol": 9.0}, {"member": "3C-SiC", "r²SCAN": 13.0, "HSE06": 11.0, "PBEsol": 8.0}, {"member": "diamond", "r²SCAN": 31.0, "HSE06": 27.0, "PBEsol": 28.0}], "agreement": {"margin": 2.0, "all methods": {"on_each_member's_sign": {"agree": 3, "disagree": 0}, "on_each_pair's_order": {"agree": 2, "disagree": 0, "too_close_to_tell": 1}}, "HSE06 against r²SCAN": {"on_each_member's_sign": {"agree": 3, "disagree": 0}, "on_each_pair's_order": {"agree": 2, "disagree": 0, "too_close_to_tell": 1}, "mean_difference": -2.67, "mean_absolute_difference_as_percent_of_the_mean_size": 13.8, "mean_absolute_difference_in_changes_between_members_as_percent_of_their_mean_size": 11.1}, "PBEsol against r²SCAN": {"on_each_member's_sign": {"agree": 3, "disagree": 0}, "on_each_pair's_order": {"agree": 2, "disagree": 0, "too_close_to_tell": 1}, "mean_difference": -4.33, "mean_absolute_difference_as_percent_of_the_mean_size": 22.4, "mean_absolute_difference_in_changes_between_members_as_percent_of_their_mean_size": 11.1}}}]}